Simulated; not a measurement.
{"formula": "V6FeRh", "space_group": "Cmmm", "property": "optical response and colour of a metal", "method": {"name": "r²SCAN", "program": "dft", "known_error": "In our tests on 21 metals, its reflectance near 633 nm missed the measured one by 4 percentage points in the median, but by 19 to 28 in copper, TiN and AuAl₂, and in an earlier test by 38 in VN."}, "notes": ["The spectrum is that of independent particles, without local fields or spin–orbit coupling. The free electrons' damping isn't calculated, but taken as 0.1 eV. The transitions between bands are smeared by 0.1 eV, and their lifetimes, which would smooth peaks and dips, are left out.", "A reflectance is a flat surface's at normal incidence, and the colour is that of its mirror reflection in daylight. They and ε are means over polarisations. The film is free-standing and has that mean ε, and the sunlight is AM1.5G. The sphere is far smaller than the wavelength, and a value for a range is a mean over photon energy. The dip is the lowest clear local minimum from 390 to 750 nm, and its place is only rough.", "These are the figures of the magnetic order that is given, and can change much with that order. The plasma energy and colour can be far off if the moments are false.", "The lowest plasmon is taken as the first energy at which ε₁ rises through zero with an ε₂ under 2, or under 5 if that zero is sharp. The strongest peak of energy loss can lie far higher. Over 8 eV ε₁ often grazes zero, so the plasmon can be many eV wide, and another zero could have counted. Its energy hasn't been tested against measurement.", "The remaining notes are on the crystal's structure and ground state.", "r²SCAN puts the magnetic metals Cr, Fe and Co too low in energy beside many of their compounds, so one that has been made can seem unstable, most of all where that element is among its competing phases.", "r²SCAN can give a metal moments that are too large, or that the real one lacks, and can choose the wrong order."], "values": {"unscreened_plasma_energy_of_free_electrons_eV": 4.53, "least_unscreened_plasma_energy_over_polarisations_eV": 4.41, "polarisation_of_plasmon_and_onset": "none, as they are those of the mean ε", "lowest_plasmon_eV": 10.45, "interband_onset_eV": null, "reflectance_percent": {"450 nm": 55, "550 nm": 62, "633 nm": 66, "650 nm": 67}, "permittivity_at_633_nm": {"ε1": -9.3, "ε2": 32}, "dip_in_reflectance": {"wavelength_nm": 460, "reflectance_percent": 55}, "interband_ε2": {"0.5 eV": 89, "0.75 eV": 73, "1 eV": 60, "1.25 eV": 51, "1.5 eV": 50, "2 eV": 31, "3 eV": 25, "5 eV": 9.7}, "plasmonic_quality_−ε1/ε2_at_633_nm": 0.29, "colour_CIELAB": {"L*": 83, "a*": 1, "b*": 6, "C*": 6}, "sunlight_absorbed_by_an_opaque_piece_percent": 34, "daylight_through_a_10_nm_film_percent": 16, "width_of_hyperbolic_range_eV": 0.0, "absorption_of_a_small_sphere_in_water_um2_per_um3": {"400 to 700 nm": 10, "700 to 1350 nm": 2.9}, "mean_interband_ε2_from_800_to_2500_nm": 63}, "structure": {"cell": {"a": 5.942, "b": 8.375, "c": 4.165}, "sites": [["V", "4e", 0.25, 0.25, 0], ["V", "4h", 0.2427, 0, 0.5], ["V", "4j", 0, 0.2482, 0.5], ["Fe", "2a", 0, 0, 0], ["Rh", "2b", 0.5, 0, 0]], "relaxed_in": "r²SCAN", "starting_structure": "a calculated one from the Alexandria database"}, "ground_state": {"method": "r²SCAN", "program": "dft", "energy_above_hull_meV_per_atom": 42, "magnetic_order": "ferrimagnetic"}, "notes_on_the_results": {"notes": ["The free electrons' plasma energy is 4.53 eV (4.7 along a, 4.4 along b and 4.4 along c). The mean ε₁ first rises through zero at 2.70 eV, but with an ε₂ of 22 that is too damped to count as a plasmon. The lowest zero that is sharp, or has little loss, is the plasmon at 10.45 eV.", "The mean ε₂ of the transitions between bands is already over 1 at 0.3 eV, the lowest energy that is looked at, so no onset is given. A clear window, in which it stays under 1 just above the plasmon, is looked for only where the plasmon lies under 5 eV.", "At 633 nm, depending on the polarisation, it reflects 69% along a, 66% along b and 65% along c, a contrast of 4 points.", "The absorption of a small sphere of it in water has no strong, clear peak between 0.5 and 5 eV, but rises to 45 μm² per μm³ by 5 eV. The sphere's plasmon needs ε₁ near −3.5 and a small ε₂.", "From 2.63 eV to 3.07 eV, ε₁ is negative for one polarisation and positive for another, and that is the widest of several such stretches. But to count as hyperbolic it has to be larger in size than ε₂ in both, and no such range is 0.05 eV wide. Within that stretch it comes nearest at 2.88 eV, where ε is −2.6 + 24i along a, 2.6 + 24i along b and 2.5 + 24i along c."]}, "run_times": {"this_property": ["r²SCAN single point with independent-particle optics (8 atoms, 840 k-points, 420-point k-mesh for the optics, 131 bands, k·p interpolation between the k-points, spin-polarised): 63 s on 16 vCPUs (AMD EPYC)."]}}